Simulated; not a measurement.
{"formula": "Na2CdRhF8", "space_group": "Cmmm", "property": "relaxed structure and formation energy", "method": {"name": "r²SCAN", "program": "dft", "known_error": "On oxides and halides in our tests, it missed measured formation enthalpies by 0.07 eV per atom and volumes by 1% on average. Its competing phases and elements may have used any of our builds. Put on one zero, their energies agreed within 0.13 meV per atom in nine of ten, but about one magnetic run in fifty ended in another state."}, "notes": ["The hull is built from a list of measured and predicted phases of these elements, in the same method. Most of those were relaxed by a learned potential and then loosely by DFT, which in a few left the potential's cell as it was.", "In our tests the cohesive energies of 22 transition metals missed by 0.4 eV per atom on average, and a compound carries its elements' errors in proportion.", "A label such as F1 counts that element's sites, in the structure's order.", "The formation energy is relative to bcc Na, hcp Cd, fcc Rh and F₂ molecules.", "Our list of phases has no other structure of this formula, so none was compared.", "Its gap is called direct or indirect in the zone of the magnetic cell, which is twice as large as the crystal's primitive cell and folds its bands.", "The calculation leaves out spin–orbit coupling, which is strong on Rh, and can change or remove the moments, and with them the order and any gap.", "r²SCAN can choose the wrong magnetic order, or give one to a crystal that really has none."], "caution": "Some of these results are doubtful; see the notes after them.", "structure": {"cell": {"a": 6.926, "b": 7.145, "c": 6.876}, "sites": [["Na", "4k", 0, 0, 0.2475], ["Cd", "2b", 0.5, 0, 0], ["Rh", "2c", 0.5, 0, 0.5], ["F", "4g", 0.2022, 0, 0], ["F", "4h", 0.2263, 0, 0.5], ["F", "8n", 0, 0.3175, 0.2926]], "relaxed_in": "r²SCAN", "before_relaxation": {"source": "a calculated one from the Alexandria database", "space_group": "P2/m", "cell": {"a": 4.958, "b": 7.02, "c": 5.183, "beta": 92.17}, "sites": [["Na", "2i", 0, 0.2474, 0], ["Cd", "1g", 0.5, 0, 0.5], ["Rh", "1h", 0.5, 0.5, 0.5], ["F", "2m", 0.2033, 0, 0.2019], ["F", "2n", 0.2311, 0.5, 0.2208], ["F", "4o", 0.3092, 0.2927, 0.6717]]}}, "values": {"formation_energy_eV_per_atom": -2.355, "energy_above_hull_meV_per_atom": 53, "cohesive_energy_eV_per_atom": 3.66, "band_gap_eV": 0.54, "gap_is_direct": false, "least_direct_gap_eV": 0.56, "density_g_per_cm3": 4.03, "volume_Å3_per_atom": 14.18, "magnetic_order": "antiferromagnetic", "kind_of_order_is_decided_in_this_method": false, "net_moment_μB_per_formula_unit": 0.0, "dimensions_of_bonding": 3, "is_polar": false, "nearest_neighbours_Å": {"Rh–F": 1.9, "Cd–F": 2.06, "Na–F": 2.2}, "neighbours": {"Na": "6 F (2 at 2.20, 2 at 2.29 and 2 at 2.34 Å) [NaF₆ octahedron, angles 79 to 98°]", "Cd": "6 F (2 at 2.06 and 4 at 2.40 Å, the nearest two 180° apart)", "Rh": "6 F (2 at 1.90 and 4 at 1.93 Å) [RhF₆ octahedron, angles 85 to 95°]", "F1": "1 Cd at 2.06 Å and 2 Na at 2.20 Å", "F2": "1 Rh at 1.90 Å and 2 Na at 2.34 Å", "F3": "1 Rh at 1.93 Å, 1 Na at 2.29 Å and 1 Cd at 2.40 Å"}, "shortest_distances_of_other_pairs_Å": {"Na–Na": 3.4, "Cd–Rh": 3.44, "Na–Cd": 3.86, "Na–Rh": 3.87}, "lowest_mixture_of_other_formulas": [{"formula": "Na2RhF6", "space_group": "P4_2/mnm", "share_of_atoms": 0.75, "formation_energy_eV_per_atom": -2.378, "structure_is_by_analogy": true}, {"formula": "CdF2", "space_group": "Fm-3m", "share_of_atoms": 0.25, "formation_energy_eV_per_atom": -2.495, "structure_is_from": "the Materials Project"}], "energy_above_that_mixture_meV_per_atom": 53}, "notes_on_the_results": {"notes": ["DFT reaches this structure both by itself and after a learned potential has taken the relaxation's first steps. No distortion of lower symmetry was looked for, except any that an order of spins or orbitals brings, so the crystal may be unstable against one.", "The lowest orders that were compared lie within 1 meV per magnetic atom of each other, so in this method the crystal would order only below about 10 K, if at all, unless other pairs of spins couple more strongly.", "The crystal's relaxation began in space group P2/m with 12 atoms in the primitive cell, and ended within 0.03 Å of the higher symmetry of space group Cmmm.", "Through its 6 F, Na shares edges with 2 Na, and corners with 4 Cd and 4 Rh. Through its 6 F, Cd shares edges with 2 Rh, and corners with 8 Na. Through its 6 F, Rh shares edges with 2 Cd, and corners with 8 Na.", "The magnetic order is undecided, since the lowest states are too close to rank with confidence.", "The gap depends on the order: in r²SCAN and on the same k-points, another state, with a net moment of 1.0 μB per formula unit, has a gap that is 0.12 eV narrower.", "Without a U, the gap in r²SCAN of a compound with moments on an open d shell can be several times too narrow."]}, "run_times": {"relaxation_and_ground_state": ["The learned potential PET-MAD, first guess at the structure, which DFT may not use (12 atoms): 18 s on 4 vCPUs (AMD EPYC).", "r²SCAN single point, 7 runs (12 atoms): from 15 s (108 k-points, light settings) to 27 s (120 k-points, spin-polarised, light settings) on 4 vCPUs (Intel Xeon), summing to 2.4 min.", "r²SCAN single point, 7 runs (spin-polarised): from 9 s (24 atoms, 54 k-points, light settings) to 26 s (12 atoms, 256 k-points) on 16 vCPUs (Intel Xeon), summing to 1.8 min.", "r²SCAN relaxation, 7 runs (spin-polarised): from 9 s (12 atoms, 60 k-points, 6 steps) to 35 s (12 atoms, 108 k-points, 8 steps) on 16 vCPUs (Intel Xeon), summing to 2.8 min.", "r²SCAN single point with band energies, 2 runs (24 atoms, 128 k-points, spin-polarised): 37 s (bands at 45 k-points) and 64 s (bands at 124 k-points) on 16 vCPUs (Intel Xeon).", "Together these used 1.8 vCPU-hours."]}}